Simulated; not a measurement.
{"series": "Capture at the levels of v_N in bulk hexagonal BN", "what_changes": "the charge", "about": "These values are gathered from the members' own records, and the series may have further members that aren't given here. A pair of members is compared in the methods that have both. The methods disagree on it if two put it in opposite orders, each by more than any stated margin, and it's otherwise too close to tell if one is within that margin. Signs are counted likewise. A percentage is null where the mean size is within the margin. Agreement between methods doesn't show that they're right.", "quantities": [{"quantity": "the level above the valence band, in eV", "methods_and_checks": ["DFT, in supercells of 120 to 224 sites, with the screened hybrid HSE06, r²SCAN with 1/ε∞ of exact exchange (DD-r²SCAN), the middle-range hybrid HISS and plain r²SCAN. Each has its own band edges and its own curves, along the line between the two charges' minima. A small v is a vacancy. HSE06's levels passed their lab check, missing 55 measured ones, mostly in Si, Ge and GaN, by 0.13 eV on average (10% of the gap), while HISS's and r²SCAN's failed it. HSE06's differences within a host missed by 0.14 eV, nearly their own mean size, its only three in oxides were about 0.4 eV too shallow, and no gate oxide or silicon nitride was checked."], "members": [{"member": "(+1/0)", "note": "Its own record has further notes.", "HSE06": 3.36, "DD-r²SCAN": 3.96, "HISS": 3.89, "r²SCAN": 2.74}, {"member": "(0/-1)", "HSE06": 4.28, "DD-r²SCAN": 5.1, "HISS": 4.95, "r²SCAN": 3.76}], "agreement": {"margin": 0.03, "all methods": {"on_each_member's_sign": {"agree": 2, "disagree": 0}, "on_each_pair's_order": {"agree": 1, "disagree": 0}}, "DD-r²SCAN against HSE06": {"on_each_member's_sign": {"agree": 2, "disagree": 0}, "on_each_pair's_order": {"agree": 1, "disagree": 0}, "mean_difference": 0.71, "mean_absolute_difference_as_percent_of_the_mean_size": 18.6, "mean_absolute_difference_in_changes_between_members_as_percent_of_their_mean_size": 23.9}, "HISS against HSE06": {"on_each_member's_sign": {"agree": 2, "disagree": 0}, "on_each_pair's_order": {"agree": 1, "disagree": 0}, "mean_difference": 0.6, "mean_absolute_difference_as_percent_of_the_mean_size": 15.7, "mean_absolute_difference_in_changes_between_members_as_percent_of_their_mean_size": 15.2}, "r²SCAN against HSE06": {"on_each_member's_sign": {"agree": 2, "disagree": 0}, "on_each_pair's_order": {"agree": 1, "disagree": 0}, "mean_difference": -0.57, "mean_absolute_difference_as_percent_of_the_mean_size": 14.9, "mean_absolute_difference_in_changes_between_members_as_percent_of_their_mean_size": 10.9}}}, {"quantity": "the mean of the two charges' relaxation energies, in eV", "methods_and_checks": ["DFT, in supercells of 120 to 224 sites, with the screened hybrid HSE06, r²SCAN with 1/ε∞ of exact exchange (DD-r²SCAN), the middle-range hybrid HISS and plain r²SCAN. Each has its own band edges and its own curves, along the line between the two charges' minima. A small v is a vacancy. These missed their lab check: 20 in HSE06, mostly in GaN, were too large by 0.17 eV on average (53% of their mean), as an offset and not a factor, though changes within a host were good to 28%."], "members": [{"member": "(+1/0)", "note": "Its own record has further notes.", "HSE06": 0.72, "DD-r²SCAN": 0.88, "HISS": 0.91, "r²SCAN": 0.72}, {"member": "(0/-1)", "HSE06": 0.69, "DD-r²SCAN": 0.79, "HISS": 0.83, "r²SCAN": 0.67}], "agreement": {"margin": 0.03, "all methods": {"on_each_member's_sign": {"agree": 2, "disagree": 0}, "on_each_pair's_order": {"agree": 0, "disagree": 0, "too_close_to_tell": 1}}, "DD-r²SCAN against HSE06": {"on_each_member's_sign": {"agree": 2, "disagree": 0}, "on_each_pair's_order": {"agree": 0, "disagree": 0, "too_close_to_tell": 1}, "mean_difference": 0.13, "mean_absolute_difference_as_percent_of_the_mean_size": 18.4, "mean_absolute_difference_in_changes_between_members_as_percent_of_their_mean_size": 200.0}, "HISS against HSE06": {"on_each_member's_sign": {"agree": 2, "disagree": 0}, "on_each_pair's_order": {"agree": 0, "disagree": 0, "too_close_to_tell": 1}, "mean_difference": 0.165, "mean_absolute_difference_as_percent_of_the_mean_size": 23.4, "mean_absolute_difference_in_changes_between_members_as_percent_of_their_mean_size": 166.7}, "r²SCAN against HSE06": {"on_each_member's_sign": {"agree": 2, "disagree": 0}, "on_each_pair's_order": {"agree": 0, "disagree": 0, "too_close_to_tell": 1}, "mean_difference": -0.01, "mean_absolute_difference_as_percent_of_the_mean_size": 1.4, "mean_absolute_difference_in_changes_between_members_as_percent_of_their_mean_size": 66.7}}}]}